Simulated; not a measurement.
{"formula": "Rb2CuVS4", "space_group": "Fddd", "property": "relaxed structure and ground state", "method": {"name": "vdW-DF3-opt2", "program": "VASP 6.6.1", "in_general": "The crystal is relaxed with density functional theory in VASP, a plane-wave PAW code, using vdW-DF3-opt2, a nonlocal van der Waals functional, with spin. DFT starts from a learned potential's guess (PET-MAD or PET-OMat) where that lies near the starting structure, and from the starting structure too where the guess goes far. A few collinear magnetic orders are tried wherever a moment survives, and the relaxation keeps the starting symmetry unless such an order lowers it. All this is at 0 K, for perfectly ordered crystals, without zero-point energy, spin–orbit coupling or a Hubbard U. VASP gives the energies, forces and stresses, and our own optimiser moves the atoms and the cell, with the stress corrected for the finite cutoff."}, "values": {"volume_Å3_per_atom": 25.65, "density_g_per_cm3": 3.35, "formation_energy_eV_per_atom": -1.098, "band_gap_eV": 1.25, "least_direct_gap_eV": 1.52, "magnetic_order": "none"}, "structure": {"origin_choice": 2, "cell": {"a": 5.41, "b": 13.156, "c": 23.063}, "sites": [["Rb", "16g", 0.125, 0.125, 0.4462], ["Cu", "8a", 0.125, 0.125, 0.125], ["V", "8b", 0.125, 0.125, 0.625], ["S", "32h", 0.1065, 0.2791, 0.9292]], "relaxed_in": "vdW-DF3-opt2", "starting_structure": "a measured one from the Crystallography Open Database", "before_relaxation": {"space_group": "Fddd", "origin_choice": 2, "cell": {"a": 5.448, "b": 13.31, "c": 23.431}, "sites": [["Rb", "16g", 0.125, 0.125, 0.4469], ["Cu", "8a", 0.125, 0.125, 0.125], ["V", "8b", 0.125, 0.125, 0.625], ["S", "32h", 0.105, 0.2802, 0.9284]]}}, "measured": ["Measured at 293 K: a = 5.448 Å, b = 13.310 Å and c = 23.431 Å (Rumpf et al., European Journal of Solid State and Inorganic Chemistry 34, 1187, 1997; COD 4030899). The relaxed volume is 3.4% smaller. In the measured cell, the relaxed fractional coordinates put every atom within 0.03 Å of its measured place."], "notes_on_the_results": {"notes": ["Relaxed Rb₂CuVS₄: space group Fddd, 16 atoms in the primitive cell, 25.65 Å³ per atom, 3.35 g/cm³", "Neighbours: Rb has 8 S at 3.32 to 3.53 Å. Cu has 4 S at 2.30 Å and 2 V at 2.70 Å [CuS₄ tetrahedron, angles 101 to 114°]. V has 4 S at 2.17 Å and 2 Cu at 2.70 Å [VS₄ tetrahedron]. S has 1 V at 2.17 Å, 1 Cu at 2.30 Å (V–S–Cu 74°) and 4 Rb at 3.32 to 3.53 Å. The shortest Rb–Cu distance is 3.92 Å and Rb–V 3.92 Å.", "Formation energy: −1.098 eV per atom, from bcc Rb (space group Im-3m), fcc Cu (space group Fm-3m), bcc V (space group Im-3m) and orthorhombic S₈ (space group Fddd).", "Magnetism: no moments survive from a start with parallel spins.", "Band gap (vdW-DF3-opt2): 1.25 eV, indirect, from a point near k = (0.5, 0, 0.17) to a point near k = (0, 0, 0.67). The least direct gap is 1.52 eV, at a point near k = (0.47, 0, 0). Here k is in the reciprocal axes of the conventional cell."]}, "run_times": {"this_calculation": ["VASP, vdW-DF3-opt2 single point, 2 runs (16 atoms): 71 s (15 k-points, spin-polarised, light settings) and 2.3 min (81 k-points) on 32 vCPUs (AMD EPYC).", "The learned potential PET-OMat, finite-difference Hessian to precondition DFT's relaxation (16 atoms): 10 s on 4 vCPUs (AMD EPYC).", "VASP, vdW-DF3-opt2 relaxation (16 atoms, 15 k-points, 5 steps): 7.9 min on 32 vCPUs (AMD EPYC).", "VASP, vdW-DF3-opt2 single point with band energies (16 atoms, 20 k-points, bands at 108 k-points): 6.7 min on 32 vCPUs (AMD EPYC).", "Together these used 9.6 vCPU-hours."]}}